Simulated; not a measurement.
{"fragment": "cyclo[CH(SiCl2)CHCHCHCH]", "formula": "SiC5H5Cl2", "face": "CoSi(100)", "about": "Part of a network of reactions for the thermal atomic layer deposition of CoSi on itself. The slab was cut from the crystal at rev-vdW-DF2's lattice (a = 4.419 Å), and is 7.5 Å thick, with its lowest 50% of atoms held and Co and Si outermost. In rev-vdW-DF2 it had the lowest surface energy, by only 1 to 3%, of 29 endings of 6 low-index faces that aren't polar, each in its smallest cell, at chemical potentials midway between those of the film's equilibria with its two neighbouring solids. In rev-vdW-DF2's tests of this slab with Cl, CO and an adatom, a finer k-mesh than the energies' moved an energy of adsorption by up to 0.008 eV (0.5%), a wider cell (where the site was the same) by 0.005 eV (0.3%), and more held layers by 0.01 eV (0.7%), where the percentages are of those energies' mean size. The clean slab has no moment in rev-vdW-DF2, but r²SCAN+rVV10 has a magnetic state that is 20 meV an atom lower, which isn't used.", "method": "Plane-wave PAW DFT. rev-vdW-DF2 made the structures and vibrations, from starts that learned potentials proposed, and r²SCAN+rVV10, optB88-vdW and RPBE are single points on those structures. optB88-vdW is close kin to rev-vdW-DF2, so their agreement shows little, and RPBE has no dispersion, so it binds large fragments too weakly. A star marks what is adsorbed. Each fragment is alone in its cell on a clean face, where a film that grows is crowded and rough. Energies are electronic, with no zero-point energy unless they say so. The slab is Co48Si48, with its lowest 48 atoms held, in a cell of 1.17 nm² by 25 Å, with a dipole correction. Its k-mesh is 2×2 shifted for structures and 3×3 for energies, which are extrapolated from a Gaussian smearing of 0.2 eV. Each energy had a search for lower electronic states. rev-vdW-DF2's also tested for a magnet, and the other methods have spin only where it found one. Free molecules and solids were relaxed in rev-vdW-DF2 too, in cells and meshes of their own, and each method has one cutoff for them and the slab. Atoms count as bonded within 1.22 times the sum of their covalent radii plus 0.1 Å, and hollows of different stacking aren't told apart. Wavenumbers are with the slab held still, so by the reduced mass the stretch of a bond to one of its atoms is too low, by up to about half where that atom is much the lighter.", "search": "The learned potential PET-MAD relaxed 112 starts, which were made by docking it at random sites. It then tried 96 changes to the lowest. Another learned potential relaxed 144 more starts. DFT relaxed 5 of the proposed structures.", "known_errors": ["Against 9 binding energies of H, O and small molecules on Ru, Rh and Ir, derived from measurements, the mean absolute error was 0.33 eV (29% of the mean size) in rev-vdW-DF2, 0.49 (43%) in r²SCAN+rVV10, 0.33 (29%) in optB88-vdW and 0.29 (25%) in RPBE. In rev-vdW-DF2, all of them were too strong. RPBE's error is mostly that of NH₃ and two alkanes, which it binds too weakly or not at all. In rev-vdW-DF2, 7 differences between them of over 0.2 eV (0.61 on average) were 25% off, and 100% had the right sign. So rev-vdW-DF2 missed our pass mark (0.2 eV and 25%, with differences under 50% off and 85% right in sign). Trends between faces are barely tested. No measured case had a halogen, a precursor or a large ligand, or was on Mo or a compound.", "A random 75 early fragments were searched again, about three times as hard and from another seed. In rev-vdW-DF2 that found a state over 0.1 eV lower (3% of a mean formation energy) in 6 of them, by at most 0.8 eV. The larger ones among them had had about 50 to 65 starts on PET-MAD, where later ones have 112."], "first_starts_that_became_something_else_on_PET-MAD": {"[Cl][Si]1([Cl])[CH]2[CH][CH][CH][CH]21*": 6, "cyclo[CH(SiCl)CHCHCHCH]* + Cl*": 3, "cyclo[C(SiCl2)CHCHCHCH]* + H*": 3, "(Cp)* + SiCl2*": 3, "others": 4}, "formation_energy_eV": {"reaction": "2 HCl(g) + SiH4(g) + 5 CH4(g) → cyclo[CH(SiCl2)CHCHCHCH]* + 10.5 H2(g)", "rev-vdW-DF2": 1.89, "r²SCAN+rVV10": 2.39, "optB88-vdW": 1.87, "RPBE": 4.5, "range": "2.63 eV, 99% of their mean size (0.52 eV without RPBE)", "signs": "agree"}, "in_rev-vdW-DF2": {"bonded": "Si to 1 Co; C to 1 Co (×2); C to 1 Si", "bonds_to_the_slab_Å": {"Si2–Co(s)": [2.21], "C8–Co(s)": [2.12], "C10–Co(s)": [2.07], "C12–Si(s)": [1.98]}, "own_bonds_Å": {"Cl1–Si2": 2.12, "Si2–Cl3": 2.13, "Si2–C4": 1.93, "C4–C6": 1.48, "C6–C8": 1.4, "C8–C10": 1.45, "C4–C12": 1.54, "C10–C12": 1.51}, "bader_charge_e": -0.63, "bader_charges_e": {"Cl1": -0.75, "Si2": 1.97, "Cl3": -0.76, "C4": -0.59, "C6": -0.04, "C8": -0.11, "C10": -0.13, "C12": -0.52}, "work_function_eV": {"clean": 4.79, "with_it": 4.91}, "d_band_centre_of_the_bonded_atoms_when_clean_eV": -1.05, "largest_move_of_a_slab_atom_Å": 0.19, "poses_and_their_eV_above_it_on_the_structures_mesh": [["Si to 1 Co; C to 1 Co (×2); C to 1 Si", 0.0], ["Si to 1 Co; C to 1 Co and 1 Si; C to 1 Co", 0.01], ["Cl to 1 Co; Si to 2 Co and 3 Si; C to 1 Co (×3); C to 1 Si", 0.03], ["Cl to 1 Co (×2); Si to 2 Co and 2 Si; C to 1 Si; C to 1 Co (×3)", 0.18], ["Cl to 1 Co (×2); Si to 2 Co and 2 Si; C to 1 Co (×2)", 0.25]], "structure_Å": "Cl1 0.00 0.00 2.90; Si2 -1.67 -1.03 2.09; Cl3 -1.90 -2.67 3.42; C4 -3.17 0.06 2.63; H5 -3.21 -0.08 3.73; C6 -3.25 1.52 2.40; H7 -2.43 2.22 2.60; C8 -4.58 1.92 2.17; H9 -4.96 2.92 2.36; C10 -5.38 0.74 1.91; H11 -6.44 0.67 2.18; C12 -4.46 -0.45 1.98; H13 -4.87 -1.38 2.40; Co(s) -1.68 -1.57 -0.05; Co(s) -4.90 1.62 0.10; Si(s) -3.87 -0.68 0.11"}, "run_times": ["a search for a fragment's poses with the learned potential PET-MAD (109 atoms): 922 s on 16 vCPUs (AMD EPYC).", "relaxations with a learned potential, and not DFT (109 atoms): 27 s on one shared H100.", "rev-vdW-DF2 relaxation of a slab, 6 runs (96 to 109 atoms): 26 to 326 s each on 16 vCPUs (AMD EPYC).", "rev-vdW-DF2 single point on a slab, with a search for lower electronic states, 4 runs (96 to 109 atoms): 18 to 848 s each on 16 vCPUs (AMD EPYC).", "r²SCAN+rVV10 single point on a slab, with a search for lower electronic states, 2 runs (96 to 109 atoms): 173 to 371 s each on 16 vCPUs (AMD EPYC).", "optB88-vdW single point on a slab, with a search for lower electronic states, 2 runs (96 to 109 atoms): 42 to 87 s each on 16 vCPUs (AMD EPYC).", "RPBE single point on a slab, with a search for lower electronic states, 2 runs (96 to 109 atoms): 36 to 71 s each on 16 vCPUs (AMD EPYC).", "rev-vdW-DF2 force constants of an adsorbate by finite differences in the DFT code, 3 runs (109 atoms): 595 to 808 s each on 16 vCPUs (AMD EPYC, Intel Xeon)."]}